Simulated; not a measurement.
{"formula": "MgP3O9", "space_group": "Cc", "property": "band gap", "method": {"name": "HSE06, without phonons or spin–orbit coupling", "program": "dft", "known_error": "We have no test on such magnets, and in our tests on 44 magnetic insulators of 3d metals HSE06 missed the measured gap by 0.7 eV on average."}, "notes": ["The least direct gap is taken within one spin.", "HSE06's band edges were sought on its k-mesh, at points where the ground state's bands lie at or near their edges, and where its own levels pointed to a narrower gap. So a place that symmetry doesn't fix is usually taken from those bands, and is only rough.", "Coordinates of k are in the reciprocal axes of the conventional cell.", "The remaining notes are on the crystal's structure and ground state.", "r²SCAN can choose the wrong magnetic order, or give one to a crystal that really has none."], "caution": "The crystal's structure or ground state is in some doubt; see the notes after the results.", "structure": {"cell": {"a": 13.363, "b": 6.677, "c": 9.548, "beta": 129.13}, "sites": [["Mg", "4a", 0, 0.2237, 0], ["P", "4a", 0.138, 0.4147, 0.8259], ["P", "4a", 0.2653, 0.0817, 0.7783], ["P", "4a", 0.3607, 0.4034, 0.6723], ["O", "4a", 0.0462, 0.3297, 0.8459], ["O", "4a", 0.0825, 0.4941, 0.1444], ["O", "4a", 0.1456, 0.0146, 0.1213], ["O", "4a", 0.2257, 0.4183, 0.4703], ["O", "4a", 0.2426, 0.2501, 0.8723], ["O", "4a", 0.3408, 0.1855, 0.7232], ["O", "4a", 0.3558, 0.0696, 0.424], ["O", "4a", 0.3629, 0.4448, 0.2875], ["O", "4a", 0.4684, 0.3861, 0.6674]], "relaxed_in": "r²SCAN", "starting_structure": "a calculated one from the Alexandria database"}, "values": {"band_gap_eV": 1.26, "gap_type": "indirect", "valence_top_at": "near k = (0, 0, 0.33)", "conduction_bottom_at": "zone-boundary point k = (1, 0, 0)", "least_direct_gap_eV": 1.31, "least_direct_gap_at": "Γ", "sizes_of_the_largest_moments_within_atomic_spheres_μB": {"O": 0.35}}, "ground_state": {"method": "r²SCAN", "program": "dft", "energy_above_hull_meV_per_atom": 100, "band_gap_eV": 0.5, "magnetic_order": "ferromagnetic", "kind_of_order_is_decided_in_this_method": false}, "notes_on_the_results": {"notes": ["Both edges belong to the minority spin.", "The remaining notes are on the crystal's structure and ground state.", "The magnetic order is undecided, since the lowest states are too close to rank with confidence.", "The gap depends on the order: in r²SCAN and on the same k-points, another state, with opposed spins and no net moment, has a gap that is 0.05 eV wider."]}, "run_times": {"this_property": ["HSE06 single point with band energies (26 atoms, 3×3×3 k-mesh, bands at 8 k-points, spin-polarised): 77 s on 16 vCPUs (AMD EPYC)."]}}